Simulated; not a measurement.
{"formula": "LaPtIn2", "space_group": "Cmcm", "property": "Bader charges", "method": {"name": "r²SCAN, with Bader's analysis of the density", "program": "our DFT code", "known_error": "In our tests on over 100 crystals, our DFT code's and VASP's mean charges of an element differed by 0.01 e in the median, and by about 0.3 e at most, in perchlorates, where our DFT code's match a calculation with all the electrons."}, "notes": ["Sites are numbered by element in the order of the structure's list, and are given only where an element's atoms differ by 0.05 e or more.", "A Bader charge is not an oxidation state: in a salt it's usually smaller, and in an alloy it also counts how the atoms share the space.", "Our own script averages the atoms' charges, and gives any maximum of the density on a bond between two like atoms of a non-metal or metalloid to those atoms.", "Electrons between the atoms, as in an electride, count as an atom's unless the density has a maximum there.", "The values leave out spin–orbit coupling."], "caution": "The crystal's structure or ground state is in some doubt; see the notes after the results.", "values": {"mean_charges_e": {"La": 1.58, "Pt": -1.54, "In": -0.02}, "charges_of_unlike_sites_e": {"In1": -0.4, "In2": 0.36}, "mean_basin_volumes_Å3": {"La": 23.6, "Pt": 27.3, "In": 24.4}}, "structure": {"cell": {"a": 4.175, "b": 20.66, "c": 4.626}, "sites": [["La", "4c", 0, 0.1143, 0.25], ["Pt", "4c", 0, 0.3332, 0.25], ["In", "4c", 0, 0.4625, 0.25], ["In", "4c", 0, 0.7469, 0.25]], "relaxed_in": "r²SCAN", "starting_structure": "a calculated one from the Alexandria database"}, "ground_state": {"method": "r²SCAN", "program": "our DFT code", "energy_above_hull_meV_per_atom": 33, "magnetic_order": "none"}, "notes_on_the_results": {"notes": ["The remaining notes are on the crystal's structure and ground state.", "Another structure of this formula, one built by analogy with a form of LaPdIn₂, in space group Cmcm too but with its atoms arranged differently, lies 28 meV per atom below the crystal."]}, "run_times": {"this_property": ["Our DFT code, r²SCAN single point with Bader charges (8 atoms, 432 k-points): 41 s on 4 vCPUs (Intel Xeon)."]}}